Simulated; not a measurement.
{"fragment": "SiHI2", "formula": "SiHI2", "covered_by": "CH3*, 6 in the cell, or 4.8 a nm²", "face": "tetragonal WSi₂(112)", "about": "Part of a network of reactions for the thermal atomic layer deposition of WSi2 on itself. The slab was cut from the crystal at rev-vdW-DF2's lattice (a = 3.226, c = 7.858 Å), and is 8.4 Å thick, with its lowest 57% of atoms held and Si outermost. In rev-vdW-DF2 it had the lowest surface energy of 19 endings of 9 low-index faces that aren't polar, each in its smallest cell, at chemical potentials midway between those of the film's equilibria with its two neighbouring solids. In rev-vdW-DF2's tests of this slab with Cl, CO and an adatom, a finer k-mesh than the energies' moved an energy of adsorption by up to 0.005 eV (0.3%), a wider cell (where the site was the same) by 0.04 eV (2.4%), and more held layers by 0.09 eV (5.5%), where the percentages are of those energies' mean size. Its outer atoms shift off their symmetric places, in patterns that lie within 0.02 eV a cell of one another. The film is taken to be this form of the crystal, though it may grow in another, or be amorphous.", "method": "Plane-wave PAW DFT in our DFT code. rev-vdW-DF2 made the structures and vibrations, from starts that learned potentials proposed, and r²SCAN+rVV10, optB88-vdW and RPBE are single points on those structures. optB88-vdW is close kin to rev-vdW-DF2, so their agreement shows little. RPBE has no dispersion, so it binds large fragments too weakly, to the slab and to each other. A star marks what is adsorbed. Energies are electronic, with no zero-point energy unless they say so. PET-MAD ran with D3 dispersion. The slab is W24Si60, with its lowest 48 atoms held, in a cell of 1.24 nm² by 25 Å, with a dipole correction. Its k-mesh is 2×2 shifted for structures and 3×3 for energies, which are extrapolated from a Gaussian smearing of 0.2 eV. Each energy had a search for lower electronic states. rev-vdW-DF2's also tested for a magnet, and the other methods have spin only where it found one. In a bond or a structure the slab's atoms are marked (s) and the layer's (l), and z is from the slab's highest atom under the layer alone. Atoms count as bonded within 1.22 times the sum of their covalent radii plus 0.1 Å, and hollows of different stacking aren't told apart. Wavenumbers are with the slab held still, so by the reduced mass the stretch of a bond to one of its atoms is too low, by up to about half where that atom is much the lighter. The layer is held still too, so the stretch of a heavy atom's bond to one of its light atoms can be several times too low. The layer's copies are spectators, and whatever the equation names is added to them. Every structure has that same count, which stay whole on the slab but are arranged anew, and its energy is taken against the layer alone, as its own search arranged it, which needn't be the lowest way. What is added can squeeze the spectators into the rest of a small cell, which can cost more than on a wide face at this coverage. Only a metal atom that is added, bare or in a complex, may bond to spectators, and not if one of its ligands is their like. Any other bond to one counts as another species, and so as another step. Whether such a layer would form, or last at a process's temperature, isn't tested here.", "the_layer_alone_in_rev-vdW-DF2": {"copies_by_their_bonds": {"C to 1 Si": 6}}, "known_errors": ["Against 9 binding energies of H, O and small molecules on Ru, Rh and Ir, derived from measurements, the mean absolute error was 0.33 eV (29% of the mean size) in rev-vdW-DF2, 0.49 (43%) in r²SCAN+rVV10, 0.33 (29%) in optB88-vdW and 0.29 (25%) in RPBE. In rev-vdW-DF2, all of them were too strong. RPBE's error is mostly that of NH₃ and two alkanes, which it binds too weakly or not at all. In rev-vdW-DF2, 7 differences between them of over 0.2 eV (0.61 on average) were 25% off, and 100% had the right sign. So rev-vdW-DF2 missed our pass mark (0.2 eV and 25%, with differences under 50% off and 85% right in sign). Trends between faces are barely tested. No measured case had a halogen, a precursor or a large ligand, or was on Mo or a compound.", "That check is of clean faces. Among spectators only two values were checked, water's binding among O on Ru and CO's barrier to burning among O on Rh (with 0.44 of a layer, against the measured 0.5), and the mean absolute error was 0.18 eV (20% of the mean size) in rev-vdW-DF2, 0.33 (37%) in r²SCAN+rVV10, 0.18 (21%) in optB88-vdW and 0.27 (30%) in RPBE. These are too few for a pass.", "A lower arrangement may exist. A fragment that is no step's reactant has seldom had such a start.", "Of 161 random states and tops on covered faces, a search twice as long from another seed found one lower by over 0.1 eV for 29 (18%), by 1.12 eV at most, and only a higher one for 25. It found one for 1 of the 2 that had none.", "In 14 random cases with no spin in the narrower cells, VASP's r²SCAN+rVV10 gave the saddles' heights over their two ends within 0.008 eV of this program's on average (1.0% of their mean size), and 0.04 eV at worst."], "search": "The learned potential PET-MAD relaxed 68 starts, and then 32 changes to the lowest. Some were set aside, as a spectator rose out of contact with the slab (12 starts); it broke up (8 starts); one of the slab's atoms left its site (2 starts). Another learned potential relaxed the lowest again. DFT relaxed 3 of the proposed structures.", "reaction": "2 HI(g) + SiH4(g) → SiHI2* + 2.5 H2(g)", "its_energy_eV": {"covered": {"rev-vdW-DF2": -1.53, "r²SCAN+rVV10": -1.64, "optB88-vdW": -1.67, "RPBE": 0.38, "range": "2.05 eV, 157% of their mean size (0.14 eV without RPBE)", "signs": "differ, but only by RPBE's"}, "clean": {"rev-vdW-DF2": -2.7, "r²SCAN+rVV10": -2.84, "optB88-vdW": -2.8, "RPBE": -1.79}}, "rise_from_the_clean_face_eV": {"rev-vdW-DF2": 1.17, "r²SCAN+rVV10": 1.2, "optB88-vdW": 1.13, "RPBE": 2.17, "range": "1.04 eV, 73% of their mean size (0.07 eV without RPBE)", "signs": "agree"}, "in_rev-vdW-DF2": {"bonded": "Si to 1 Si and 1 W", "bonded_on_the_clean_face": "Si to 1 Si", "bonds_to_the_slab_Å": {"Si2–W(s)": [2.56], "Si2–Si(s)": [2.74]}, "own_bonds_Å": {"I1–Si2": 2.55, "Si2–H3": 1.51, "Si2–I4": 2.54}, "bader_charge_e": -0.36, "bader_charges_e": {"I1": -0.47, "Si2": 1.22, "H3": -0.64, "I4": -0.46}, "work_function_eV": {"the_layer_alone": 4.12, "with_it": 4.68}, "wavenumbers_cm-1": "38 42 54 57 71 109 222 293 333 647 749 2043", "to_the_nearest_spectators_Å": ["I1–H(l) 2.79", "I1–H(l) 2.86", "I4–C(l) 3.68"], "structure_Å": "I1 0.00 0.00 2.72; Si2 -1.53 1.35 1.18; H3 -2.79 0.57 1.44; I4 -2.11 3.25 2.77; W(s) -0.71 1.72 -1.22; Si(s) -1.66 -0.71 -0.62; H(l) 1.80 -2.04 2.08; H(l) 1.05 2.65 2.52; C(l) -5.68 3.05 1.94"}, "doubts": ["Some of these results are doubtful; see the notes after them."], "notes_on_the_results": {"doubts": ["SiHI2*, with the layer, moves an atom of the slab by about 1.03 Å, so it doesn't simply lie on the face as that was cut.", "In rev-vdW-DF2 2 of 5 starts of SiHI2* on the clean face didn't stay as they were. The lowest of those became SiI2* + H*, 0.41 eV below the given state, which may be short-lived."]}, "run_times": ["a search for a fragment's layers with the learned potential PET-MAD (156 atoms): 7,983 s on 16 vCPUs (AMD EPYC).", "anneals by molecular dynamics, and relaxations with a learned potential, and not DFT (108 atoms): 103 s on one shared H100.", "relaxations with a learned potential, and not DFT, 2 runs (108 to 112 atoms): 1 to 2 s each on one shared H100.", "rev-vdW-DF2 relaxation of a slab in our DFT code, 5 runs (108 to 112 atoms): 119 to 456 s each on 16 vCPUs (AMD EPYC, Intel Xeon).", "rev-vdW-DF2 single point on a slab in our DFT code, with a search for lower electronic states, 3 runs (108 to 112 atoms): 27 to 310 s each on 16 vCPUs (AMD EPYC).", "a search for a fragment's poses with the learned potential PET-MAD (88 atoms): 400 s on 16 vCPUs (Intel Xeon).", "a search for a fragment's poses among spectators with the learned potential PET-MAD (112 atoms): 669 s on 16 vCPUs (Intel Xeon).", "r²SCAN+rVV10 single point on a slab in our DFT code, with a search for lower electronic states, 2 runs (108 to 112 atoms): 100 to 169 s each on 16 vCPUs (AMD EPYC).", "optB88-vdW single point on a slab in our DFT code, with a search for lower electronic states, 2 runs (108 to 112 atoms): 54 to 63 s each on 16 vCPUs (AMD EPYC).", "RPBE single point on a slab in our DFT code, with a search for lower electronic states, 2 runs (108 to 112 atoms): 45 to 79 s each on 16 vCPUs (AMD EPYC, Intel Xeon).", "rev-vdW-DF2 force constants of an adsorbate by finite differences in our DFT code (112 atoms): 489 s on 16 vCPUs (AMD EPYC)."]}